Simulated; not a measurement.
{"material": "amorphous Si₇₇B₂₃ oxynitride with 50% N", "family": "silicate glasses and oxynitrides", "design": {"base": "Si", "second": "B", "second_percent": 23, "third": null, "third_percent": 0, "fourth": null, "fourth_percent": 0, "nitrogen": 50}, "nominal_atomic_percent": {"B": 9.17, "N": 30.06, "O": 30.06, "Si": 30.7}, "method": "One cell of this glass, which learned potentials quenched from the melt and DFT then relaxed. One cell's values scatter about the glass's. Springs kept the hot anions from pairing. So fast a quench leaves more disorder than a real glass has, and the composition may really crystallise or unmix. VASP then calculated the cells in r²SCAN+rVV10 at one k-point, without spin. A learned potential proposes how the ions follow a strain or a field, and directions in which it slides are pinned. That can leave one cell's modulus a fifth too high. The moduli are Voigt's averages, an upper bound. Neighbours are counted within 1.32 times the cation's usual distance to its three nearest anions, and their means are over the cations. The mean bond length averages each kind of bond's median. The formation energy is from the elements' crystals and molecules, with no correction. The electrons' responses are plain r²SCAN's. The spectrum is of independent electrons on a finer mesh, with the empty bands raised by HSE06's shift. Tauc's line is fitted where α is 30,000 to 200,000 per cm, and no gap is given where it ends well below the cells' lowest transitions. The index is at 633 nm, from ε∞ in a finite field, with that spectrum's dispersion.", "check_against_measurements": {"summary": "Against measurements on dense films and bulk glasses of oxides and oxynitrides, this method's mean error, and its root-mean-square error in a change, were: density 1% low and 5% (45 cases); Young's modulus 18% low and 21% (29 cases); index 1% high and 3% (34 cases); dielectric constant κ 3% low and 37% (76 cases); Tauc gap 13% low and 23% (31 cases, and 1 with no value). Over amorphous materials of all sorts, they were 1% high and 2% for 50 bond lengths, and 1% high and 13% for 53 coordination numbers. No formation energy or thermal conductivity was compared.", "properties": {"density": {"bar": "met", "least_change_taken_as_resolved": "12%"}, "Young's modulus": {"bar": "missed, with an error in a change of 21% (23% among films), against a bar of 11% and 64% for predicting no change", "least_change_taken_as_resolved": "26%"}, "refractive index": {"bar": "missed, with an error in a change of 4.1% among films, against a bar of 3.5% and 19% for predicting no change", "least_change_taken_as_resolved": "7%"}, "dielectric constant κ": {"bar": "missed, with an error in a change of 37% (45% among films), against a bar of 15% and 90% for predicting no change", "least_change_taken_as_resolved": "57%"}, "Tauc gap": {"bar": "missed, with an error in a change of 23%, against a bar of 9% and 39% for predicting no change", "least_change_taken_as_resolved": "26%"}, "mean bond length": {"bar": "missed, with an error in a change of 2.7% among films, against a bar of 2% and 22% for predicting no change", "least_change_taken_as_resolved": "4%"}, "mean coordination number": {"bar": "missed, with an error in a change of 13% (15% among films), against a bar of 10% and 69% for predicting no change", "least_change_taken_as_resolved": "17%"}}}, "caution": "Some of these results are doubtful; see the notes after them.", "atoms_in_the_cell": {"B": 10, "N": 30, "O": 30, "Si": 30}, "density_g_per_cm3": 2.705, "youngs_modulus_gpa": 153.792, "mean_coordination": 3.75, "mean_bond_length_angstrom": 1.643, "formation_energy_ev_per_atom": -1.825, "bulk_modulus_gpa": 106.592, "shear_modulus_gpa": 61.051, "failures": [], "structure_from_the_learned_potential": {"cubic_cell_side_angstrom": 10.443, "positions_angstrom": {"B": [[6.629, 9.402, 5.63], [8.998, 1.323, 5.65], [1.946, 3.978, 0.585], [8.368, 5.871, 4.741], [9.349, 3.087, 9.003], [0.185, 8.469, 8.238], [6.355, 4.099, 1.101], [8.354, 8.827, 9.065], [0.491, 3.962, 2.513], [7.344, 10.177, 2.527]], "N": [[4.986, 1.649, 6.103], [2.955, 3.649, 6.157], [7.57, 5.284, 3.705], [4.455, 9.508, 0.67], [7.259, 8.498, 9.986], [3.211, 7.875, 6.294], [9.497, 4.441, 9.281], [1.591, 6.412, 8.149], [7.866, 8.643, 5.475], [10.437, 8.121, 6.829], [2.055, 9.092, 2.204], [8.306, 9.748, 7.947], [1.293, 5.821, 5.373], [7.522, 4.93, 0.918], [7.629, 8.745, 2.662], [8.873, 1.903, 8.865], [5.509, 4.266, 2.334], [1.497, 9.073, 8.531], [6.394, 3.376, 10.267], [5.584, 9.327, 6.67], [5.813, 7.584, 1.297], [1.757, 7.717, 0.219], [5.774, 4.321, 5.692], [6.144, 1.048, 8.532], [7.764, 1.567, 6.354], [2.141, 0.285, 10.391], [1.198, 3.607, 3.755], [0.762, 0.957, 3.06], [9.383, 6.824, 4.231], [4.232, 7.81, 8.918]], "O": [[1.577, 8.084, 4.525], [5.714, 6.713, 6.873], [2.843, 10.258, 4.579], [3.499, 4.935, 3.859], [7.044, 5.037, 8.303], [8.393, 0.631, 2.432], [4.71, 3.333, 8.139], [6.035, 10.41, 2.302], [1.254, 1.785, 5.676], [3.141, 4.058, 1.213], [4.276, 1.818, 10.326], [0.842, 3.571, 1.256], [9.626, 8.244, 9.194], [1.131, 6.482, 2.597], [1.743, 1.641, 8.121], [3.677, 0.066, 8.054], [3.39, 0.977, 2.256], [9.712, 0.181, 5.887], [9.407, 2.209, 4.69], [3.566, 6.483, 1.846], [8.096, 5.726, 6.062], [8.809, 6.906, 1.485], [0.671, 3.86, 7.415], [6.617, 2.533, 3.985], [10.231, 9.821, 0.999], [6.489, 10.426, 4.716], [4.38, 8.485, 3.615], [9.912, 9.256, 3.622], [1.828, 4.367, 9.733], [9.732, 4.559, 2.594]], "Si": [[7.698, 4.485, 9.698], [6.652, 5.412, 6.759], [3.946, 4.942, 2.29], [3.659, 0.582, 0.691], [2.425, 7.657, 9.113], [6.45, 1.533, 5.239], [9.907, 10.425, 2.491], [3.135, 8.664, 4.748], [2.253, 4.507, 4.815], [8.471, 5.459, 2.193], [0.747, 4.918, 8.658], [4.597, 3.286, 6.498], [6.296, 4.139, 3.949], [5.163, 8.962, 2.195], [0.636, 6.78, 4.111], [7.785, 0.966, 7.998], [8.628, 8.337, 3.958], [5.397, 2.401, 9.327], [2.24, 7.399, 1.806], [4.695, 7.909, 7.217], [9.132, 9.217, 6.518], [2.195, 0.199, 8.694], [5.056, 0.412, 7.318], [7.503, 7.855, 1.171], [1.701, 2.705, 6.909], [1.332, 9.38, 0.637], [5.374, 8.353, 10.21], [2.271, 0.121, 3.077], [1.532, 7.129, 6.518], [0.544, 2.129, 4.279]]}}, "structure_relaxed_by_dft": {"cubic_cell_side_angstrom": 10.435, "positions_angstrom": {"B": [[6.634, 9.388, 5.63], [8.978, 1.356, 5.641], [1.949, 3.969, 0.574], [8.378, 5.846, 4.756], [9.379, 3.103, 8.971], [0.18, 8.452, 8.226], [6.353, 4.077, 1.109], [8.34, 8.837, 9.051], [0.516, 3.954, 2.503], [7.319, 10.186, 2.562]], "N": [[4.981, 1.642, 6.08], [2.952, 3.636, 6.144], [7.577, 5.269, 3.716], [4.453, 9.509, 0.674], [7.252, 8.492, 9.966], [3.231, 7.858, 6.279], [9.501, 4.458, 9.257], [1.579, 6.42, 8.13], [7.861, 8.61, 5.482], [10.432, 8.129, 6.814], [2.045, 9.079, 2.208], [8.313, 9.774, 7.944], [1.29, 5.81, 5.368], [7.569, 4.846, 0.948], [7.581, 8.739, 2.678], [8.825, 1.941, 8.916], [5.505, 4.273, 2.337], [1.494, 9.062, 8.515], [6.351, 3.388, 10.251], [5.58, 9.326, 6.659], [5.805, 7.58, 1.283], [1.765, 7.709, 0.213], [5.771, 4.317, 5.697], [6.124, 1.056, 8.528], [7.76, 1.614, 6.363], [2.129, 0.276, 10.384], [1.227, 3.588, 3.738], [0.746, 0.946, 3.068], [9.375, 6.803, 4.225], [4.234, 7.807, 8.901]], "O": [[1.576, 8.067, 4.543], [5.749, 6.721, 6.858], [2.833, 10.249, 4.588], [3.507, 4.938, 3.865], [7.038, 5.033, 8.316], [8.386, 0.627, 2.467], [4.679, 3.317, 8.125], [6.012, 10.424, 2.316], [1.236, 1.782, 5.679], [3.137, 4.068, 1.215], [4.235, 1.818, 10.309], [0.846, 3.54, 1.242], [9.607, 8.233, 9.169], [1.142, 6.466, 2.598], [1.735, 1.648, 8.125], [3.665, 0.073, 8.04], [3.378, 0.975, 2.264], [9.677, 0.193, 5.849], [9.396, 2.246, 4.68], [3.573, 6.488, 1.852], [8.114, 5.68, 6.078], [8.788, 6.899, 1.481], [0.667, 3.853, 7.406], [6.613, 2.536, 3.974], [10.211, 9.809, 0.993], [6.539, 10.428, 4.722], [4.385, 8.484, 3.622], [9.906, 9.211, 3.594], [1.833, 4.375, 9.716], [9.767, 4.581, 2.606]], "Si": [[7.698, 4.452, 9.704], [6.66, 5.398, 6.769], [3.948, 4.946, 2.291], [3.642, 0.579, 0.696], [2.429, 7.65, 9.096], [6.457, 1.544, 5.236], [9.897, 10.407, 2.491], [3.141, 8.656, 4.748], [2.251, 4.502, 4.808], [8.482, 5.451, 2.21], [0.744, 4.93, 8.641], [4.589, 3.277, 6.485], [6.29, 4.142, 3.946], [5.17, 8.952, 2.197], [0.633, 6.767, 4.106], [7.771, 0.998, 8.005], [8.611, 8.313, 3.955], [5.366, 2.402, 9.322], [2.238, 7.391, 1.801], [4.709, 7.9, 7.207], [9.123, 9.22, 6.505], [2.184, 0.195, 8.688], [5.046, 0.415, 7.307], [7.489, 7.857, 1.167], [1.701, 2.701, 6.904], [1.32, 9.364, 0.633], [5.366, 8.36, 10.198], [2.26, 0.116, 3.083], [1.535, 7.143, 6.491], [0.54, 2.129, 4.273]]}}, "notes_on_the_results": {"known_limit": "Over the 6 cells of amorphous Si₇₇B₂₃ oxynitride with 50% N, 8 of the 56 B atoms have only two neighbours. The learned potential's fast quench often leaves such atoms, so boron's coordination here, and the properties that depend on it, needn't be a real glass's."}, "run_times": ["melt and quench on the learned potential PET-MAD-S 1.6, 6 runs (98 to 103 atoms): 6,803 to 7,421 s each on 4 vCPUs (AMD EPYC).", "r²SCAN+rVV10 relaxation in VASP, 6 runs (98 to 103 atoms): 209 to 447 s each on 16 vCPUs (AMD EPYC, Intel Xeon).", "r²SCAN response to a field in VASP, 4 runs (98 to 103 atoms): 685 to 1,490 s each on 16 vCPUs (AMD EPYC, Intel Xeon).", "r²SCAN+rVV10 force constants in VASP, 4 runs (98 to 103 atoms): 394 to 706 s each on 16 vCPUs (AMD EPYC, Intel Xeon).", "r²SCAN+rVV10 elastic constants in VASP, 6 runs (98 to 103 atoms): 473 to 1,357 s each on 16 vCPUs (AMD EPYC, Intel Xeon).", "HSE06 levels in VASP, 4 runs (98 to 103 atoms): 75 to 123 s each on 16 vCPUs (AMD EPYC, Intel Xeon).", "r²SCAN optical spectrum in VASP, 4 runs (98 to 103 atoms): 308 to 518 s each on 16 vCPUs (Intel Xeon)."]}